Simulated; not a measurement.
{"formula": "Ca4SiN4", "space_group": "P2_1/c", "property": "electric field gradients and quadrupole couplings", "method": {"name": "r²SCAN", "program": "dft", "known_error": "In our tests on 74 crystals, 83 quadrupole couplings of various elements lay typically 10% from the measured ones, and within 25% four times in five, though small ones can be far off."}, "notes": ["The gradients are for atoms at rest. Vzz is the tensor's principal value of largest size. A coupling is the size of eQVzz/h, for the isotope's tabulated quadrupole moment Q (Stone, IAEA, INDC(NDS)-0833, 2021). A site's number counts its element's sites in the structure's order.", "The remaining notes are on the crystal's structure and ground state.", "The gap in r²SCAN is typically 20 to 30% too narrow, by our tests."], "caution": "Some of these results are doubtful; see the notes after them.", "structure": {"cell": {"a": 9.138, "b": 5.958, "c": 10.952, "beta": 116.29}, "sites": [["Ca", "4e", 0.0459, 0.0805, 0.3787], ["Ca", "4e", 0.149, 0.0776, 0.154], ["Ca", "4e", 0.3548, 0.6514, 0.2317], ["Ca", "4e", 0.4194, 0.244, 0.4563], ["Si", "4e", 0.233, 0.6464, 0.4516], ["N", "4e", 0.0941, 0.7458, 0.5114], ["N", "4e", 0.1626, 0.0684, 0.8256], ["N", "4e", 0.3001, 0.621, 0.8885], ["N", "4e", 0.3984, 0.5306, 0.6047]], "relaxed_in": "r²SCAN", "starting_structure": "a measured one from the Crystallography Open Database"}, "values": {"sites": {"Ca1": {"Vzz_1e21_V_per_m2": 2.98, "asymmetry": 0.65, "isotope": "43Ca", "quadrupole_coupling_size_MHz": 2.94, "highest_NQR_line_MHz": 0.601}, "Ca2": {"Vzz_1e21_V_per_m2": 5.68, "asymmetry": 0.42, "isotope": "43Ca", "quadrupole_coupling_size_MHz": 5.61, "highest_NQR_line_MHz": 1.18}, "Ca3": {"Vzz_1e21_V_per_m2": -4.11, "asymmetry": 0.91, "isotope": "43Ca", "quadrupole_coupling_size_MHz": 4.06, "highest_NQR_line_MHz": 0.793}, "Ca4": {"Vzz_1e21_V_per_m2": 5.84, "asymmetry": 0.09, "isotope": "43Ca", "quadrupole_coupling_size_MHz": 5.76, "highest_NQR_line_MHz": 1.23}, "Si": {"Vzz_1e21_V_per_m2": 1.47, "asymmetry": 0.73}, "N1": {"Vzz_1e21_V_per_m2": 1.8, "asymmetry": 0.81, "Vzz_axis": "at 27° to its shortest bond (to Si)", "isotope": "14N", "quadrupole_coupling_size_MHz": 0.888, "highest_NQR_line_MHz": 0.846}, "N2": {"Vzz_1e21_V_per_m2": -2.51, "asymmetry": 0.9, "Vzz_axis": "at 88° to its shortest bond (to Si)", "isotope": "14N", "quadrupole_coupling_size_MHz": 1.24, "highest_NQR_line_MHz": 1.21}, "N3": {"Vzz_1e21_V_per_m2": 1.25, "asymmetry": 0.55, "Vzz_axis": "at 27° to its shortest bond (to Si)", "isotope": "14N", "quadrupole_coupling_size_MHz": 0.616, "highest_NQR_line_MHz": 0.546}, "N4": {"Vzz_1e21_V_per_m2": -2.48, "asymmetry": 0.51, "Vzz_axis": "at 74° to its shortest bond (to Si)", "isotope": "14N", "quadrupole_coupling_size_MHz": 1.22, "highest_NQR_line_MHz": 1.07}}}, "ground_state": {"method": "r²SCAN", "program": "dft", "energy_above_hull_meV_per_atom": 0, "magnetic_order": "none"}, "notes_on_the_results": {"notes": ["By Löwdin's projections, N1's p orbital along the axis of Vzz holds 1.42 electrons, and the two across it 1.51 each on average; N2's p orbital along the axis of Vzz holds 1.54 electrons, and the two across it 1.45 each on average; N4's p orbital along the axis of Vzz holds 1.53 electrons, and the two across it 1.45 each on average. These counts move charge from anions to cations, so they compare only between sites with like neighbours, and to about 0.03 electron. In our tests an imbalance of under 0.2 electron followed the gradient poorly.", "Where the asymmetry is near 1, Vzz's sign and axis say little.", "The remaining notes are on the crystal's structure and ground state.", "Learned potentials relaxed some other structures of this formula and put them higher, and DFT didn't calculate them, so one may still be lower."]}, "run_times": {"this_property": ["r²SCAN single point with electric field gradients (36 atoms, 80 k-points): 12 s on 16 vCPUs (AMD EPYC).", "r²SCAN single point (36 atoms, 80 k-points): 22 s on 16 vCPUs (AMD EPYC).", "Together these used 9.1 vCPU-minutes."]}}